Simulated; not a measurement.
{"formula": "ZrPt", "space_group": "Cmcm", "property": "vacancy", "of": {"defect": "Pt vacancy", "charge": 0}, "method": {"name": "r²SCAN supercell, relaxed in a fixed cell", "program": "dft", "known_error": "In 25 pure metals the vacancy's energy was 0.3 eV from the measured one on average and up to 1.1 eV off; no alloy or metallic compound was checked, and of magnetic compounds only two oxides, whose O vacancies were 0.3 and 0.9 eV too high."}, "notes": ["It is in a supercell of 48 atoms that repeats every 10.3 Å.", "In the compound the chemical potential of Pt is at most its element's, and wherever it is lower, the vacancy costs less by as much.", "The values leave out spin–orbit coupling."], "structure": {"cell": {"a": 3.441, "b": 10.397, "c": 4.28}, "sites": [["Zr", "4c", 0, 0.1411, 0.25], ["Pt", "4c", 0, 0.4077, 0.25]], "relaxed_in": "r²SCAN", "starting_structure": "a calculated one from the Materials Project"}, "values": {"formation_energy_with_its_atom_put_in_its_element_eV": 3.53, "the_same_with_no_atom_moved_eV": 3.69, "element_as": "fcc Pt (space group Fm-3m)", "change_of_net_moment_muB": 0.0}, "ground_state": {"method": "r²SCAN", "program": "dft", "energy_above_hull_meV_per_atom": 0, "magnetic_order": "none"}, "notes_on_the_results": {"notes": ["Relaxing moves the nearest atoms: 7 Zr by between 0.05 Å inwards and 0.10 Å outwards; 2 Pt by 0.09 Å inwards.", "A learned potential (PET-OMat) gave DFT its first guess, and found no other low minimum by pushing the atoms around this vacancy."]}, "run_times": {"this_property": ["The learned potential PET-OMat, relaxations of a supercell with a vacancy (47 atoms, 1 defect position): 24 s on 16 vCPUs (AMD EPYC).", "r²SCAN relaxation in a fixed cell, 2 runs (16 k-points): 30 s (48 atoms, 4 steps) and 33 s (47 atoms, 5 steps) on 16 vCPUs (AMD EPYC).", "r²SCAN single point, 3 runs (47 atoms): from 79 s (16 k-points, spin-polarised) to 1.9 min (180 k-points) on 16 vCPUs (AMD EPYC), summing to 4.7 min.", "r²SCAN single point, 3 runs: from 6 s (4 atoms, 192 k-points) to 67 s (47 atoms, 16 k-points) on 4 vCPUs (AMD EPYC), summing to 93 s.", "Together these used 1.7 vCPU-hours.", "Its runs, timed or not, include those on the perfect crystal, but not any shared ones behind its element's energy."]}}